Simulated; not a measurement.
{"formula": "Nb3SeBr7", "space_group": "P3m1", "property": "relaxed structure and formation energy", "method": {"name": "r²SCAN+rVV10", "program": "dft", "known_error": "On layered crystals in our tests, it missed measured formation enthalpies by 0.08 eV per atom and volumes by 1.9% on average. Its competing phases and elements may have used any of our builds. Put on one zero, their energies agreed within 0.13 meV per atom in nine of ten, but about one magnetic run in fifty ended in another state."}, "notes": ["A learned potential took the relaxation's first steps, and DFT finished it. No distortion of lower symmetry was looked for, except any that an order of spins or orbitals brings, so the crystal may be unstable against one.", "The hull is built from a list of measured and predicted phases of these elements, in the same method. Most of those were relaxed by a learned potential and then loosely by DFT, which in a few left the potential's cell as it was.", "In our tests the cohesive energies of 22 transition metals missed by 0.4 eV per atom on average, and a compound carries its elements' errors in proportion.", "A label such as Br1 counts that element's sites, in the structure's order.", "The formation energy is relative to bcc Nb, trigonal Se and solid Br₂.", "Our list of phases has no other structure of this formula, so none was compared."], "caution": "Some of these results are doubtful; see the notes after them.", "values": {"formation_energy_eV_per_atom": -1.156, "energy_above_hull_meV_per_atom": 0, "cohesive_energy_eV_per_atom": 4.19, "band_gap_eV": 0.91, "gap_is_direct": true, "least_direct_gap_eV": 0.91, "density_g_per_cm3": 5.37, "volume_Å3_per_atom": 25.79, "magnetic_order": "none", "dimensions_of_bonding": 2, "is_polar": true, "nearest_neighbours_Å": {"Nb–Se": 2.52, "Nb–Br": 2.55}, "neighbours": {"Nb": "1 Se at 2.52 Å, 5 Br (2 at 2.55, 2 at 2.70 and 1 at 2.83 Å) and 2 Nb at 2.90 Å [NbSeBr₅ octahedron, uneven bonds, angles 79 to 109°]", "Se": "3 Nb at 2.52 Å", "Br1": "3 Nb at 2.83 Å", "Br2": "2 Nb at 2.70 Å (103° apart)", "Br3": "2 Nb at 2.55 Å (69° apart)"}, "lowest_mixture_of_other_formulas": [{"formula": "Nb3Br8", "space_group": "R-3m", "share_of_atoms": 0.5, "formation_energy_eV_per_atom": -1.123, "structure_is_from": "the Materials Project"}, {"formula": "NbSeBr", "space_group": "R3m", "share_of_atoms": 0.273, "formation_energy_eV_per_atom": -1.097, "structure_is_from": "the Materials Project"}, {"formula": "NbBr4", "space_group": "C2/m", "share_of_atoms": 0.227, "formation_energy_eV_per_atom": -1.057, "structure_is_from": "the Materials Project"}], "energy_above_that_mixture_meV_per_atom": -55}, "structure": {"cell": {"a": 7.137, "c": 6.431}, "sites": [["Nb", "3d", 0.1356, 0.8644, 0], ["Se", "1a", 0, 0, 0.2918], ["Br", "1b", "1/3", "2/3", 0.7791], ["Br", "3d", 0.5013, 0.4987, 0.2234], ["Br", "3d", 0.8308, 0.1692, 0.738]], "relaxed_in": "r²SCAN+rVV10", "before_relaxation": {"source": "a calculated one, made by putting other elements into a structure from the Materials Project or the Crystallography Open Database and relaxing it with the learned potential PET-OMat", "space_group": "P3m1", "cell": {"a": 7.237, "c": 7.235}, "sites": [["Nb", "3d", 0.1359, 0.8641, 0], ["Se", "1a", 0, 0, 0.2611], ["Br", "1b", "1/3", "2/3", 0.804], ["Br", "3d", 0.5008, 0.4992, 0.1971], ["Br", "3d", 0.8343, 0.1657, 0.762]]}}, "notes_on_the_results": {"notes": ["Through its 1 Se and 5 Br, Nb shares edges with 4 Nb.", "The strongest bonds, judged by their lengths, form layers, and the shortest contact between those is Se–Br at 3.55 Å.", "No lower state came from starting with parallel or opposed spins.", "The band gap is direct, at M.", "At its size, the gap in r²SCAN+rVV10 is typically 20 to 40% too narrow, by our tests, and can be under half the real one."]}, "run_times": {"relaxation_and_ground_state": ["r²SCAN+rVV10 single point, 4 runs (11 atoms): from 12 s (48 k-points, light settings) to 27 s (48 k-points, spin-polarised) on 4 vCPUs (Intel Xeon), summing to 82 s.", "r²SCAN+rVV10 relaxation, 2 runs (11 atoms): 5 s (162 k-points, 2 steps) and 8 s (80 k-points, 7 steps) on 16 vCPUs (AMD EPYC).", "r²SCAN+rVV10 single point with band energies, 2 runs (11 atoms, 5×5×5 k-mesh): 6 s (bands at 29 k-points) and 8 s (bands at 75 k-points) on 16 vCPUs (AMD EPYC).", "Together these used 13 vCPU-minutes."]}}